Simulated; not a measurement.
{"formula": "MgPdSn", "space_group": "P-62m", "property": "plasma frequency and Fermi velocity", "method": {"name": "r²SCAN", "program": "The DFT code and BoltzTraP2 26.3.1", "known_error": "In our tests on 28 metals, its plasma frequencies missed the measured ones by 13% in the median and were mostly too high, most of all in the magnets Fe and FeSn, at 1.7 and 2.6 times the measured."}, "notes": ["BoltzTraP2 interpolated the bands from 660 irreducible k-points. The sums over the Fermi surface are at 300 K, without spin–orbit coupling. The plasma frequency is Drude's, unscreened. All electrons are taken to have one mean free path λ, which isn't calculated. Correlations that make electrons heavier are left out."], "values": {"plasma_frequency_eV": 5.03, "rms_fermi_velocity_1e5_m_per_s": 7.99, "resistivity_times_mean_free_path_1e-16_ohm_m2": 16.5, "lowest_plasma_frequency_eV": 4.68, "highest_plasma_frequency_eV": 5.68, "resistivity_times_mean_free_path_along_best_axis_1e-16_ohm_m2": 12.4, "resistivity_times_mean_free_path_along_worst_axis_1e-16_ohm_m2": 19.9}, "structure": {"cell": {"a": 7.634, "c": 3.367}, "sites": [["Mg", "3f", 0.3814, 0, 0], ["Pd", "1a", 0, 0, 0], ["Pd", "2d", "1/3", "2/3", 0.5], ["Sn", "3g", 0.7137, 0, 0.5]], "relaxed_in": "r²SCAN", "starting_structure": "a calculated one from the Alexandria database"}, "ground_state": {"method": "r²SCAN", "program": "dft", "energy_above_hull_meV_per_atom": 31, "magnetic_order": "none"}, "notes_on_the_results": {"notes": ["The plasma frequency is 4.68 eV in the ab plane and 5.68 along c, with a root mean square of 5.03. On their own k-mesh, these sums have 0.29 states per eV and atom at the Fermi level.", "The resistivity times λ is 19.9 × 10⁻¹⁶ Ω m² in the ab plane and 12.4 along c, with a harmonic mean of 16.5.", "The remaining notes are on the crystal's structure and ground state.", "The crystal lies 31 meV per atom above another structure of this formula, one from OQMD in space group F-43m."]}, "run_times": {"this_property": ["r²SCAN single point with band energies (9 atoms, 300 k-points, bands at 56 k-points): 27 s on 4 vCPUs (Intel Xeon).", "r²SCAN single point with band energies, 6 runs (9 atoms, 300 k-points): from 17 s (bands at 132 k-points) to 41 s (bands at 320 k-points) on 16 vCPUs (Intel Xeon), summing to 3.0 min.", "BoltzTraP2, band interpolation and Boltzmann transport, 4 runs (9 atoms, 5 bands): from 14 s (132 irreducible k-points) to 19 s (660 irreducible k-points) on 4 vCPUs (AMD EPYC), summing to 63 s.", "Together these used 54 vCPU-minutes."]}}